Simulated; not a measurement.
{"formula": "LiScHfS4", "space_group": "Imma", "property": "effective masses", "method": {"name": "r²SCAN without spin–orbit coupling or phonons, as the bare bands' conductivity masses, averaged over each edge's carriers at 300 K", "program": "The DFT code and BoltzTraP2 26.3.1", "known_error": "In our tests against HSE06 with spin–orbit coupling, r²SCAN's mean masses were 8% off for the electrons of 12 semiconductors and 13% off for the holes of nine, which were mostly too light."}, "notes": ["A carrier's mass is the harmonic mean over directions.", "The distance to the next band is the least at one k-point, among the states within 0.1 eV of the edge.", "The remaining notes are on the crystal's structure and ground state.", "The gap in r²SCAN is typically 20 to 30% too narrow, by our tests."], "structure": {"cell": {"a": 7.458, "b": 7.504, "c": 10.598}, "sites": [["Li", "4e", 0, 0.25, 0.6198], ["Sc", "4a", 0, 0, 0], ["Hf", "4c", 0.25, 0.25, 0.25], ["S", "8h", 0, 0.0162, 0.2455], ["S", "8i", 0.2365, 0.25, 0.0112]], "relaxed_in": "r²SCAN", "starting_structure": "a calculated one from the Alexandria database"}, "values": {"electron_mass_mₑ": 0.51, "electron_masses_by_direction_mₑ": {"along a": 0.35, "along b": 0.56, "along c": 0.82}, "electron_density_of_states_mass_mₑ": 0.53, "effective_density_of_conduction_states_at_300_K_per_cm3": 9.7e+18, "conduction_bottom_at": "Γ", "distance_to_the_next_conduction_band_eV": 0.05, "hole_mass_mₑ": 0.97, "hole_masses_by_direction_mₑ": {"along a": 0.83, "along c": 0.99, "along b": 1.1}, "hole_density_of_states_mass_mₑ": 1.4, "effective_density_of_valence_states_at_300_K_per_cm3": 4.3e+19, "valence_top_at": "Γ", "distance_to_the_next_valence_band_eV": 0.0}, "ground_state": {"method": "r²SCAN", "program": "dft", "energy_above_hull_meV_per_atom": 0, "magnetic_order": "none"}, "run_times": {"this_property": ["r²SCAN single point with band energies (14 atoms, 3×3×3 k-mesh, bands at 38 k-points): 23 s on 4 vCPUs (Intel Xeon).", "r²SCAN single point with band energies, 5 runs (14 atoms, 3×3×3 k-mesh): from 7 s (bands at 256 k-points) to 14 s (bands at 201 k-points) on 16 vCPUs (AMD EPYC), summing to 52 s.", "BoltzTraP2, band interpolation and Boltzmann transport (14 atoms, 5 bands, 646 irreducible k-points): 22 s on 4 vCPUs (AMD EPYC).", "Together these used 17 vCPU-minutes."]}}